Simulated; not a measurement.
{"material": "amorphous Sc₀.₉Ti₀.₁O₁.₅₅ on 4H-SiC", "family": "amorphous insulators on GaN and silicon carbide", "design": {"channel": "4H-SiC", "host": "Sc", "guest": "Ti", "share": 0.1, "nitrogen": 0}, "what": "one periodic stack of amorphous Sc₀.₉Ti₀.₁O₁.₅₅ and 4H-SiC(0001), with two interfaces", "formula": "Sc36Ti4C120H24O74Si120", "method": "Quenched from the melt with the learned potential PET-MAD, and partly relaxed in r²SCAN with the channel's inner planes held. The barriers use this stack's line-up, HSE06 edges for the channel, and dielectric-dependent PBE0 edges for the vibrating glass. The channel is two mirrored halves, whose backs are capped with hydrogen and face each other across a gap.", "check_against_measurements": {"summary": "Barriers for holes were compared with 18 photoemission values from three groups, mostly of simple oxides on GaN. A change of insulator within one group's values was 0.63 eV off, against 1.03 eV for predicting no change, but among the metal oxides alone it was hardly better than predicting no change. Barriers for electrons failed the same check (1.6 eV off, no better than no change), and oxynitrides, the interface's own dipole and the other properties are unchecked.", "properties": {"barrier for holes": {"bar": "missed, with an error in a change of 0.63 eV, where 0.5 was allowed and predicting no change gives 1.03", "least_change_taken_as_resolved": "0.65 eV"}}, "failed": {"barrier for electrons": "an error in a change of 1.63 eV, against a bar of 0.50 and 1.60 for predicting no change"}}, "known_limit": "Against 12 measured cases on GaN and SiC, ten of this method's conduction edges were within about 0.8 eV, as often high as low. MgO's was about 3 eV too low, and that of an oxide of Al and Ti 1.5 eV too high. So a change in the barrier for electrons between insulators was no better than predicting none.", "caveats": ["By our own rule, a cell is partly crystallised if its cations' strongest Bragg peak is over half a perfect crystal's. Glassy ones have 0.15 to 0.4 of it, and some lie between.", "The hybrid's gaps of these glasses can miss those of real films by about 2 eV either way. Silica's is 9.9 eV against a measured 8.9 (Afanas'ev and Stesmans, 2000), and MgO's barriers on GaN are 2.3 eV for holes and 0.1 for electrons, against a measured 1.2 and 2.8 (Supardan and colleagues, 2019)."], "quench_ps": 13.8, "partly_crystallised": false, "strongest_bragg_peak_of_the_cations": 0.386, "barriers_ev": {"electrons": 0.373, "holes": 2.362}, "r2scan_gap_at_one_k_point_ev": 2.079, "largest_force_left_ev_angstrom": 0.043, "structure_from_learned_potential": {"lattice_angstrom": [[9.228, 5.328, 0.0], [-9.228, 5.328, 0.0], [0.0, 0.0, 46.39]], "sites_fractional": [["Si", 0.9963, 0.4932, 0.5919], ["Si", 0.1642, 0.8298, 0.593], ["Si", 0.9973, 0.9925, 0.5917], ["Si", 0.1642, 0.3262, 0.5917], ["Si", 0.328, 0.657, 0.593], ["Si", 0.3344, 0.1591, 0.5904], ["Si", 0.4944, 0.4901, 0.5916], ["Si", 0.6678, 0.829, 0.5916], ["Si", 0.4982, 0.991, 0.5913], ["Si", 0.6635, 0.3272, 0.5903], ["Si", 0.8314, 0.6599, 0.5906], ["Si", 0.829, 0.1602, 0.5899], ["C", 0.1642, 0.6626, 0.579], ["C", 0.3319, 0.9922, 0.5776], ["C", 0.1655, 0.1606, 0.5783], ["C", 0.3296, 0.4935, 0.578], ["C", 0.4974, 0.8244, 0.5783], ["C", 0.4979, 0.3278, 0.5768], ["C", 0.6632, 0.6599, 0.5782], ["C", 0.8327, 0.9951, 0.5772], ["C", 0.6625, 0.1601, 0.5771], ["C", 0.8315, 0.4939, 0.5772], ["C", 0.9986, 0.828, 0.5777], ["C", 0.9986, 0.328, 0.5777], ["Si", 0.1664, 0.6664, 0.5374], ["Si", 0.3329, 0.9983, 0.5368], ["Si", 0.1663, 0.1658, 0.537], ["Si", 0.3327, 0.4991, 0.537], ["Si", 0.4992, 0.8314, 0.5371], ["Si", 0.4996, 0.3326, 0.5364], ["Si", 0.6657, 0.6655, 0.537], ["Si", 0.8332, 0.999, 0.5366], ["Si", 0.6655, 0.1654, 0.5365], ["Si", 0.8333, 0.4991, 0.5366], ["Si", 0.0001, 0.8326, 0.5369], ["Si", 0.0001, 0.3327, 0.5368], ["C", 0.1667, 0.5, 0.523], ["C", 0.3333, 0.8333, 0.523], ["C", 0.1667, 1.0, 0.523], ["C", 0.3333, 0.3333, 0.523], ["C", 0.5, 0.6667, 0.523], ["C", 0.5, 0.1667, 0.523], ["C", 0.6667, 0.5, 0.523], ["C", 0.8333, 0.8333, 0.523], ["C", 0.6667, 1.0, 0.523], ["C", 0.8333, 0.3333, 0.523], ["C", 0.0, 0.6667, 0.523], ["C", 0.0, 0.1667, 0.523], ["Si", 0.1667, 0.5, 0.4822], ["Si", 0.3333, 0.8333, 0.4822], ["Si", 0.1667, 1.0, 0.4822], ["Si", 0.3333, 0.3333, 0.4822], ["Si", 0.5, 0.6667, 0.4822], ["Si", 0.5, 0.1667, 0.4822], ["Si", 0.6667, 0.5, 0.4822], ["Si", 0.8333, 0.8333, 0.4822], ["Si", 0.6667, 1.0, 0.4822], ["Si", 0.8333, 0.3333, 0.4822], ["Si", 0.0, 0.6667, 0.4822], ["Si", 0.0, 0.1667, 0.4822], ["C", 0.1667, 0.6667, 0.4686], ["C", 0.3333, 0.0, 0.4686], ["C", 0.1667, 0.1667, 0.4686], ["C", 0.3333, 0.5, 0.4686], ["C", 0.5, 0.8333, 0.4686], ["C", 0.5, 0.3333, 0.4686], ["C", 0.6667, 0.6667, 0.4686], ["C", 0.8333, 0.0, 0.4686], ["C", 0.6667, 0.1667, 0.4686], ["C", 0.8333, 0.5, 0.4686], ["C", 0.0, 0.8333, 0.4686], ["C", 0.0, 0.3333, 0.4686], ["Si", 0.1667, 0.6667, 0.4279], ["Si", 0.3333, 0.0, 0.4279], ["Si", 0.1667, 0.1667, 0.4279], ["Si", 0.3333, 0.5, 0.4279], ["Si", 0.5, 0.8333, 0.4279], ["Si", 0.5, 0.3333, 0.4279], ["Si", 0.6667, 0.6667, 0.4279], ["Si", 0.8333, 0.0, 0.4279], ["Si", 0.6667, 0.1667, 0.4279], ["Si", 0.8333, 0.5, 0.4279], ["Si", 0.0, 0.8333, 0.4279], ["Si", 0.0, 0.3333, 0.4279], ["C", 1.0, 0.5, 0.4145], ["C", 0.1667, 0.8333, 0.4145], ["C", 0.0, 0.0, 0.4145], ["C", 0.1667, 0.3333, 0.4145], ["C", 0.3333, 0.6667, 0.4145], ["C", 0.3333, 0.1667, 0.4145], ["C", 0.5, 0.5, 0.4145], ["C", 0.6667, 0.8333, 0.4145], ["C", 0.5, 1.0, 0.4145], ["C", 0.6667, 0.3333, 0.4145], ["C", 0.8333, 0.6667, 0.4145], ["C", 0.8333, 0.1667, 0.4145], ["Si", 1.0, 0.5, 0.3736], ["Si", 0.1667, 0.8333, 0.3736], ["Si", 0.0, 0.0, 0.3736], ["Si", 0.1667, 0.3333, 0.3736], ["Si", 0.3333, 0.6667, 0.3736], ["Si", 0.3333, 0.1667, 0.3736], ["Si", 0.5, 0.5, 0.3736], ["Si", 0.6667, 0.8333, 0.3736], ["Si", 0.5, 1.0, 0.3736], ["Si", 0.6667, 0.3333, 0.3736], ["Si", 0.8333, 0.6667, 0.3736], ["Si", 0.8333, 0.1667, 0.3736], ["C", 0.1667, 0.6667, 0.36], ["C", 0.3333, 0.0, 0.36], ["C", 0.1667, 0.1667, 0.36], ["C", 0.3333, 0.5, 0.36], ["C", 0.5, 0.8333, 0.36], ["C", 0.5, 0.3333, 0.36], ["C", 0.6667, 0.6667, 0.36], ["C", 0.8333, 0.0, 0.36], ["C", 0.6667, 0.1667, 0.36], ["C", 0.8333, 0.5, 0.36], ["C", 0.0, 0.8333, 0.36], ["C", 0.0, 0.3333, 0.36], ["H", 0.1667, 0.6667, 0.337], ["H", 0.3333, 0.0, 0.337], ["H", 0.1667, 0.1667, 0.337], ["H", 0.3333, 0.5, 0.337], ["H", 0.5, 0.8333, 0.337], ["H", 0.5, 0.3333, 0.337], ["H", 0.6667, 0.6667, 0.337], ["H", 0.8333, 0.0, 0.337], ["H", 0.6667, 0.1667, 0.337], ["H", 0.8333, 0.5, 0.337], ["H", 0.0, 0.8333, 0.337], ["H", 0.0, 0.3333, 0.337], ["Si", 0.9981, 0.5037, 0.9996], ["Si", 0.1694, 0.8402, 0.9976], ["Si", 0.0004, 0.004, 0.9987], ["Si", 0.1663, 0.3402, 0.0011], ["Si", 0.3327, 0.6683, 0.0005], ["Si", 0.3314, 0.1713, 0.9994], ["Si", 0.4974, 0.5021, 0.9994], ["Si", 0.6668, 0.8379, 1.0], ["Si", 0.5008, 0.006, 0.9999], ["Si", 0.6655, 0.335, 0.9998], ["Si", 0.8325, 0.6726, 0.0004], ["Si", 0.8343, 0.1701, 0.9999], ["C", 0.1661, 0.6705, 0.0122], ["C", 0.334, 0.0045, 0.0131], ["C", 0.1652, 0.171, 0.0132], ["C", 0.3338, 0.5038, 0.0144], ["C", 0.4992, 0.8372, 0.0131], ["C", 0.5, 0.3368, 0.0129], ["C", 0.6639, 0.6698, 0.0132], ["C", 0.8334, 0.003, 0.0133], ["C", 0.6676, 0.1699, 0.0134], ["C", 0.8318, 0.5029, 0.0133], ["C", 0.0024, 0.8382, 0.0128], ["C", 0.9981, 0.3372, 0.0138], ["Si", 0.1663, 0.6675, 0.0537], ["Si", 0.3332, 0.0006, 0.0539], ["Si", 0.1662, 0.167, 0.054], ["Si", 0.3337, 0.5006, 0.0546], ["Si", 0.4999, 0.8341, 0.0541], ["Si", 0.5, 0.334, 0.0539], ["Si", 0.6659, 0.6671, 0.0541], ["Si", 0.8336, 0.0005, 0.054], ["Si", 0.6668, 0.1672, 0.0542], ["Si", 0.8331, 0.5003, 0.0541], ["Si", 0.001, 0.8345, 0.0537], ["Si", 0.9994, 0.3339, 0.0543], ["C", 0.1667, 0.5, 0.0677], ["C", 0.3333, 0.8333, 0.0677], ["C", 0.1667, 1.0, 0.0677], ["C", 0.3333, 0.3333, 0.0677], ["C", 0.5, 0.6667, 0.0677], ["C", 0.5, 0.1667, 0.0677], ["C", 0.6667, 0.5, 0.0677], ["C", 0.8333, 0.8333, 0.0677], ["C", 0.6667, 1.0, 0.0677], ["C", 0.8333, 0.3333, 0.0677], ["C", 0.0, 0.6667, 0.0677], ["C", 0.0, 0.1667, 0.0677], ["Si", 0.1667, 0.5, 0.1086], ["Si", 0.3333, 0.8333, 0.1086], ["Si", 0.1667, 1.0, 0.1086], ["Si", 0.3333, 0.3333, 0.1086], ["Si", 0.5, 0.6667, 0.1086], ["Si", 0.5, 0.1667, 0.1086], ["Si", 0.6667, 0.5, 0.1086], ["Si", 0.8333, 0.8333, 0.1086], ["Si", 0.6667, 1.0, 0.1086], ["Si", 0.8333, 0.3333, 0.1086], ["Si", 0.0, 0.6667, 0.1086], ["Si", 0.0, 0.1667, 0.1086], ["C", 0.1667, 0.6667, 0.1221], ["C", 0.3333, 0.0, 0.1221], ["C", 0.1667, 0.1667, 0.1221], ["C", 0.3333, 0.5, 0.1221], ["C", 0.5, 0.8333, 0.1221], ["C", 0.5, 0.3333, 0.1221], ["C", 0.6667, 0.6667, 0.1221], ["C", 0.8333, 0.0, 0.1221], ["C", 0.6667, 0.1667, 0.1221], ["C", 0.8333, 0.5, 0.1221], ["C", 0.0, 0.8333, 0.1221], ["C", 0.0, 0.3333, 0.1221], ["Si", 0.1667, 0.6667, 0.1628], ["Si", 0.3333, 0.0, 0.1628], ["Si", 0.1667, 0.1667, 0.1628], ["Si", 0.3333, 0.5, 0.1628], ["Si", 0.5, 0.8333, 0.1628], ["Si", 0.5, 0.3333, 0.1628], ["Si", 0.6667, 0.6667, 0.1628], ["Si", 0.8333, 0.0, 0.1628], ["Si", 0.6667, 0.1667, 0.1628], ["Si", 0.8333, 0.5, 0.1628], ["Si", 0.0, 0.8333, 0.1628], ["Si", 0.0, 0.3333, 0.1628], ["C", 1.0, 0.5, 0.1763], ["C", 0.1667, 0.8333, 0.1763], ["C", 0.0, 0.0, 0.1763], ["C", 0.1667, 0.3333, 0.1763], ["C", 0.3333, 0.6667, 0.1763], ["C", 0.3333, 0.1667, 0.1763], ["C", 0.5, 0.5, 0.1763], ["C", 0.6667, 0.8333, 0.1763], ["C", 0.5, 1.0, 0.1763], ["C", 0.6667, 0.3333, 0.1763], ["C", 0.8333, 0.6667, 0.1763], ["C", 0.8333, 0.1667, 0.1763], ["Si", 1.0, 0.5, 0.2171], ["Si", 0.1667, 0.8333, 0.2171], ["Si", 0.0, 0.0, 0.2171], ["Si", 0.1667, 0.3333, 0.2171], ["Si", 0.3333, 0.6667, 0.2171], ["Si", 0.3333, 0.1667, 0.2171], ["Si", 0.5, 0.5, 0.2171], ["Si", 0.6667, 0.8333, 0.2171], ["Si", 0.5, 1.0, 0.2171], ["Si", 0.6667, 0.3333, 0.2171], ["Si", 0.8333, 0.6667, 0.2171], ["Si", 0.8333, 0.1667, 0.2171], ["C", 0.1667, 0.6667, 0.2307], ["C", 0.3333, 0.0, 0.2307], ["C", 0.1667, 0.1667, 0.2307], ["C", 0.3333, 0.5, 0.2307], ["C", 0.5, 0.8333, 0.2307], ["C", 0.5, 0.3333, 0.2307], ["C", 0.6667, 0.6667, 0.2307], ["C", 0.8333, 0.0, 0.2307], ["C", 0.6667, 0.1667, 0.2307], ["C", 0.8333, 0.5, 0.2307], ["C", 0.0, 0.8333, 0.2307], ["C", 0.0, 0.3333, 0.2307], ["H", 0.1667, 0.6667, 0.2538], ["H", 0.3333, 0.0, 0.2538], ["H", 0.1667, 0.1667, 0.2538], ["H", 0.3333, 0.5, 0.2538], ["H", 0.5, 0.8333, 0.2538], ["H", 0.5, 0.3333, 0.2538], ["H", 0.6667, 0.6667, 0.2538], ["H", 0.8333, 0.0, 0.2538], ["H", 0.6667, 0.1667, 0.2538], ["H", 0.8333, 0.5, 0.2538], ["H", 0.0, 0.8333, 0.2538], ["H", 0.0, 0.3333, 0.2538], ["O", 0.661, 0.0235, 0.9167], ["Sc", 0.6973, 0.291, 0.8275], ["Sc", 0.1462, 0.0842, 0.7108], ["O", 0.1678, 0.3664, 0.9663], ["Sc", 0.7324, 0.8002, 0.7012], ["O", 0.6846, 0.9514, 0.6786], ["Sc", 0.5081, 0.8412, 0.9394], ["O", 0.7734, 0.66, 0.6789], ["O", 0.9886, 0.9819, 0.6272], ["O", 0.8288, 0.9129, 0.895], ["O", 0.8409, 0.1738, 0.964], ["O", 0.0382, 0.6998, 0.6859], ["O", 0.9465, 0.1738, 0.9124], ["Sc", 0.7271, 0.2325, 0.6564], ["Sc", 0.3744, 0.4938, 0.7044], ["O", 0.867, 0.6378, 0.9053], ["O", 0.6635, 0.3292, 0.6256], ["O", 0.3538, 0.8265, 0.8183], ["Sc", 0.8414, 0.9865, 0.9367], ["O", 0.3817, 0.7796, 0.7389], ["O", 0.9963, 0.1452, 0.7988], ["Sc", 0.6738, 0.2405, 0.7617], ["O", 0.0501, 0.6834, 0.8621], ["Sc", 0.266, 0.0258, 0.9356], ["O", 0.7967, 0.6848, 0.7356], ["O", 0.1678, 0.3253, 0.628], ["O", 0.4843, 0.4678, 0.6269], ["O", 0.0114, 0.167, 0.857], ["O", 0.6793, 0.8931, 0.7354], ["Sc", 0.9462, 0.4834, 0.7789], ["O", 0.1912, 0.2871, 0.6897], ["O", 0.4684, 0.5542, 0.7425], ["Sc", 0.9542, 0.8302, 0.8828], ["O", 0.6288, 0.639, 0.7926], ["O", 0.1842, 0.8563, 0.9626], ["O", 0.3599, 0.8347, 0.6813], ["O", 0.1627, 0.8425, 0.6288], ["Sc", 0.5255, 0.7515, 0.7623], ["O", 0.1746, 0.9921, 0.7963], ["Sc", 0.6577, 0.4935, 0.6519], ["O", 0.8271, 0.2724, 0.7989], ["O", 0.1639, 0.9159, 0.7358], ["Sc", 0.1965, 0.7091, 0.7121], ["O", 0.004, 0.1207, 0.7335], ["O", 0.6362, 0.9406, 0.7881], ["O", 0.9167, 0.8429, 0.8387], ["O", 0.3423, 0.6676, 0.9647], ["O", 0.66, 0.3818, 0.7338], ["O", 0.9262, 0.2593, 0.674], ["Sc", 0.9905, 0.2953, 0.8252], ["O", 0.739, 0.3959, 0.6792], ["Sc", 0.9733, 0.7965, 0.6561], ["Sc", 0.8795, 0.499, 0.8763], ["Sc", 0.0036, 0.3402, 0.9392], ["O", 0.4757, 0.1373, 0.9171], ["Sc", 0.1212, 0.1986, 0.8926], ["O", 0.9455, 0.9425, 0.6838], ["O", 0.5109, 0.0127, 0.9641], ["O", 0.4763, 0.3946, 0.682], ["O", 0.496, 0.9786, 0.627], ["O", 0.8243, 0.6708, 0.9658], ["O", 0.5093, 0.0869, 0.7384], ["O", 0.9878, 0.4991, 0.9637], ["Sc", 0.8623, 0.0326, 0.653], ["O", 0.7284, 0.4388, 0.7884], ["O", 0.0073, 0.6004, 0.7416], ["O", 0.4776, 0.4963, 0.964], ["Sc", 0.7983, 0.0851, 0.8773], ["Sc", 0.0124, 0.2913, 0.7127], ["O", 0.9932, 0.0049, 0.9637], ["Sc", 0.3082, 0.2758, 0.6539], ["Sc", 0.8468, 0.5594, 0.707], ["Sc", 0.501, 0.2404, 0.7055], ["O", 0.6682, 0.3298, 0.964], ["O", 0.8639, 0.3154, 0.8568], ["Sc", 0.1427, 0.7046, 0.8248], ["O", 0.9956, 0.4825, 0.6272], ["O", 0.8184, 0.1542, 0.625], ["Sc", 0.8503, 0.0571, 0.7634], ["O", 0.3357, 0.2059, 0.737], ["O", 0.3225, 0.1717, 0.9647], ["Ti", 0.6367, 0.1781, 0.9338], ["O", 0.4547, 0.6646, 0.9171], ["O", 0.5142, 0.6767, 0.6856], ["O", 0.3221, 0.6433, 0.6288], ["O", 0.1339, 0.017, 0.9019], ["Sc", 0.781, 0.6376, 0.8161], ["O", 0.8952, 0.8881, 0.7794], ["O", 0.8301, 0.6531, 0.6259], ["Sc", 0.326, 0.0573, 0.7623], ["Sc", 0.3487, 0.9875, 0.6542], ["Ti", 0.0118, 0.9851, 0.8091], ["Sc", 0.9892, 0.7837, 0.758], ["Sc", 0.6253, 0.5223, 0.7584], ["O", 0.6395, 0.0626, 0.8461], ["Sc", 0.1113, 0.4459, 0.6538], ["O", 0.5225, 0.1376, 0.7981], ["O", 0.8113, 0.3474, 0.9166], ["O", 0.7345, 0.4801, 0.8467], ["Ti", 0.5319, 0.9781, 0.8137], ["O", 0.5476, 0.1125, 0.6804], ["O", 0.9812, 0.6787, 0.7965], ["Sc", 0.5313, 0.9451, 0.7104], ["O", 0.2874, 0.0994, 0.6799], ["O", 0.6671, 0.8495, 0.9641], ["O", 0.0917, 0.5047, 0.8101], ["O", 0.6767, 0.8391, 0.6271], ["Sc", 0.4998, 0.7925, 0.6526], ["O", 0.1742, 0.5127, 0.6994], ["O", 0.8568, 0.2568, 0.7443], ["Sc", 0.8289, 0.5257, 0.942], ["O", 0.3414, 0.1514, 0.6257], ["O", 0.2083, 0.3945, 0.9131], ["Ti", 0.3494, 0.5175, 0.9403]]}, "structure_after_r2scan": {"lattice_angstrom": [[9.228, 5.328, 0.0], [-9.228, 5.328, 0.0], [0.0, 0.0, 46.39]], "sites_fractional": [["Si", 0.9977, 0.4949, 0.5916], ["Si", 0.1668, 0.8337, 0.5927], ["Si", 0.9981, 0.9954, 0.5913], ["Si", 0.1663, 0.3287, 0.5916], ["Si", 0.3303, 0.66, 0.5925], ["Si", 0.3359, 0.1623, 0.5901], ["Si", 0.4974, 0.4931, 0.5912], ["Si", 0.668, 0.8291, 0.5909], ["Si", 0.5, 0.9932, 0.5906], ["Si", 0.6655, 0.3307, 0.5901], ["Si", 0.8343, 0.6633, 0.5901], ["Si", 0.8306, 0.1619, 0.5899], ["C", 0.1656, 0.6647, 0.5791], ["C", 0.3338, 0.9954, 0.5774], ["C", 0.1667, 0.163, 0.5782], ["C", 0.3317, 0.4958, 0.5781], ["C", 0.4983, 0.8262, 0.5778], ["C", 0.4995, 0.3301, 0.5766], ["C", 0.6655, 0.6613, 0.5777], ["C", 0.8332, 0.9968, 0.5771], ["C", 0.6646, 0.163, 0.5772], ["C", 0.8336, 0.4965, 0.5771], ["C", 0.0006, 0.8312, 0.5776], ["C", 0.0001, 0.3297, 0.5778], ["Si", 0.1665, 0.6667, 0.5374], ["Si", 0.3332, 0.9988, 0.5367], ["Si", 0.1664, 0.1661, 0.5369], ["Si", 0.333, 0.4994, 0.5369], ["Si", 0.4992, 0.8316, 0.5368], ["Si", 0.5, 0.3329, 0.5363], ["Si", 0.6661, 0.6655, 0.5368], ["Si", 0.8334, 0.9993, 0.5365], ["Si", 0.6659, 0.166, 0.5365], ["Si", 0.8336, 0.4994, 0.5365], ["Si", 0.0004, 0.8331, 0.5368], ["Si", 0.0003, 0.3328, 0.5368], ["C", 0.1667, 0.5, 0.523], ["C", 0.3333, 0.8333, 0.523], ["C", 0.1667, 1.0, 0.523], ["C", 0.3333, 0.3333, 0.523], ["C", 0.5, 0.6667, 0.523], ["C", 0.5, 0.1667, 0.523], ["C", 0.6667, 0.5, 0.523], ["C", 0.8333, 0.8333, 0.523], ["C", 0.6667, 1.0, 0.523], ["C", 0.8333, 0.3333, 0.523], ["C", 0.0, 0.6667, 0.523], ["C", 0.0, 0.1667, 0.523], ["Si", 0.1667, 0.5, 0.4822], ["Si", 0.3333, 0.8333, 0.4822], ["Si", 0.1667, 1.0, 0.4822], ["Si", 0.3333, 0.3333, 0.4822], ["Si", 0.5, 0.6667, 0.4822], ["Si", 0.5, 0.1667, 0.4822], ["Si", 0.6667, 0.5, 0.4822], ["Si", 0.8333, 0.8333, 0.4822], ["Si", 0.6667, 1.0, 0.4822], ["Si", 0.8333, 0.3333, 0.4822], ["Si", 0.0, 0.6667, 0.4822], ["Si", 0.0, 0.1667, 0.4822], ["C", 0.1667, 0.6667, 0.4686], ["C", 0.3333, 0.0, 0.4686], ["C", 0.1667, 0.1667, 0.4686], ["C", 0.3333, 0.5, 0.4686], ["C", 0.5, 0.8333, 0.4686], ["C", 0.5, 0.3333, 0.4686], ["C", 0.6667, 0.6667, 0.4686], ["C", 0.8333, 0.0, 0.4686], ["C", 0.6667, 0.1667, 0.4686], ["C", 0.8333, 0.5, 0.4686], ["C", 0.0, 0.8333, 0.4686], ["C", 0.0, 0.3333, 0.4686], ["Si", 0.1667, 0.6667, 0.4279], ["Si", 0.3333, 0.0, 0.4279], ["Si", 0.1667, 0.1667, 0.4279], ["Si", 0.3333, 0.5, 0.4279], ["Si", 0.5, 0.8333, 0.4279], ["Si", 0.5, 0.3333, 0.4279], ["Si", 0.6667, 0.6667, 0.4279], ["Si", 0.8333, 0.0, 0.4279], ["Si", 0.6667, 0.1667, 0.4279], ["Si", 0.8333, 0.5, 0.4279], ["Si", 0.0, 0.8333, 0.4279], ["Si", 0.0, 0.3333, 0.4279], ["C", 1.0, 0.5, 0.4145], ["C", 0.1667, 0.8333, 0.4145], ["C", 0.0, 0.0, 0.4145], ["C", 0.1667, 0.3333, 0.4145], ["C", 0.3333, 0.6667, 0.4145], ["C", 0.3333, 0.1667, 0.4145], ["C", 0.5, 0.5, 0.4145], ["C", 0.6667, 0.8333, 0.4145], ["C", 0.5, 1.0, 0.4145], ["C", 0.6667, 0.3333, 0.4145], ["C", 0.8333, 0.6667, 0.4145], ["C", 0.8333, 0.1667, 0.4145], ["Si", 1.0, 0.5, 0.3736], ["Si", 0.1667, 0.8333, 0.3736], ["Si", 0.0, 0.0, 0.3736], ["Si", 0.1667, 0.3333, 0.3736], ["Si", 0.3333, 0.6667, 0.3736], ["Si", 0.3333, 0.1667, 0.3736], ["Si", 0.5, 0.5, 0.3736], ["Si", 0.6667, 0.8333, 0.3736], ["Si", 0.5, 1.0, 0.3736], ["Si", 0.6667, 0.3333, 0.3736], ["Si", 0.8333, 0.6667, 0.3736], ["Si", 0.8333, 0.1667, 0.3736], ["C", 0.1667, 0.6667, 0.36], ["C", 0.3333, 0.0, 0.36], ["C", 0.1667, 0.1667, 0.36], ["C", 0.3333, 0.5, 0.36], ["C", 0.5, 0.8333, 0.36], ["C", 0.5, 0.3333, 0.36], ["C", 0.6667, 0.6667, 0.36], ["C", 0.8333, 0.0, 0.36], ["C", 0.6667, 0.1667, 0.36], ["C", 0.8333, 0.5, 0.36], ["C", 0.0, 0.8333, 0.36], ["C", 0.0, 0.3333, 0.36], ["H", 0.1667, 0.6667, 0.337], ["H", 0.3333, 0.0, 0.337], ["H", 0.1667, 0.1667, 0.337], ["H", 0.3333, 0.5, 0.337], ["H", 0.5, 0.8333, 0.337], ["H", 0.5, 0.3333, 0.337], ["H", 0.6667, 0.6667, 0.337], ["H", 0.8333, 0.0, 0.337], ["H", 0.6667, 0.1667, 0.337], ["H", 0.8333, 0.5, 0.337], ["H", 0.0, 0.8333, 0.337], ["H", 0.0, 0.3333, 0.337], ["Si", 0.999, 0.504, 0.9996], ["Si", 0.1696, 0.8395, 0.9978], ["Si", 0.0007, 0.0035, 0.9989], ["Si", 0.1673, 0.34, 0.0011], ["Si", 0.3331, 0.6684, 0.0005], ["Si", 0.3318, 0.1713, 0.9996], ["Si", 0.4982, 0.5018, 0.9994], ["Si", 0.6671, 0.8373, 0.0], ["Si", 0.5008, 0.0058, 0.9999], ["Si", 0.6665, 0.3355, 0.9996], ["Si", 0.8328, 0.6718, 1.0], ["Si", 0.8346, 0.1697, 1.0], ["C", 0.1667, 0.6703, 0.0123], ["C", 0.3343, 0.0045, 0.013], ["C", 0.1657, 0.1709, 0.0132], ["C", 0.3346, 0.5039, 0.0143], ["C", 0.4997, 0.8371, 0.013], ["C", 0.5007, 0.3366, 0.0128], ["C", 0.6649, 0.6696, 0.013], ["C", 0.8337, 0.0028, 0.0132], ["C", 0.6679, 0.1699, 0.0131], ["C", 0.8326, 0.503, 0.0132], ["C", 0.0022, 0.8374, 0.0126], ["C", 0.9988, 0.3371, 0.0136], ["Si", 0.1664, 0.6674, 0.0537], ["Si", 0.3333, 0.0006, 0.0539], ["Si", 0.1662, 0.167, 0.054], ["Si", 0.3338, 0.5006, 0.0545], ["Si", 0.4998, 0.8339, 0.0541], ["Si", 0.5002, 0.3339, 0.0539], ["Si", 0.666, 0.667, 0.054], ["Si", 0.8335, 0.0003, 0.0541], ["Si", 0.6668, 0.1672, 0.0541], ["Si", 0.8331, 0.5002, 0.054], ["Si", 0.0008, 0.8342, 0.0536], ["Si", 0.9994, 0.3338, 0.0543], ["C", 0.1667, 0.5, 0.0677], ["C", 0.3333, 0.8333, 0.0677], ["C", 0.1667, 1.0, 0.0677], ["C", 0.3333, 0.3333, 0.0677], ["C", 0.5, 0.6667, 0.0677], ["C", 0.5, 0.1667, 0.0677], ["C", 0.6667, 0.5, 0.0677], ["C", 0.8333, 0.8333, 0.0677], ["C", 0.6667, 1.0, 0.0677], ["C", 0.8333, 0.3333, 0.0677], ["C", 0.0, 0.6667, 0.0677], ["C", 0.0, 0.1667, 0.0677], ["Si", 0.1667, 0.5, 0.1086], ["Si", 0.3333, 0.8333, 0.1086], ["Si", 0.1667, 1.0, 0.1086], ["Si", 0.3333, 0.3333, 0.1086], ["Si", 0.5, 0.6667, 0.1086], ["Si", 0.5, 0.1667, 0.1086], ["Si", 0.6667, 0.5, 0.1086], ["Si", 0.8333, 0.8333, 0.1086], ["Si", 0.6667, 1.0, 0.1086], ["Si", 0.8333, 0.3333, 0.1086], ["Si", 0.0, 0.6667, 0.1086], ["Si", 0.0, 0.1667, 0.1086], ["C", 0.1667, 0.6667, 0.1221], ["C", 0.3333, 0.0, 0.1221], ["C", 0.1667, 0.1667, 0.1221], ["C", 0.3333, 0.5, 0.1221], ["C", 0.5, 0.8333, 0.1221], ["C", 0.5, 0.3333, 0.1221], ["C", 0.6667, 0.6667, 0.1221], ["C", 0.8333, 0.0, 0.1221], ["C", 0.6667, 0.1667, 0.1221], ["C", 0.8333, 0.5, 0.1221], ["C", 0.0, 0.8333, 0.1221], ["C", 0.0, 0.3333, 0.1221], ["Si", 0.1667, 0.6667, 0.1628], ["Si", 0.3333, 0.0, 0.1628], ["Si", 0.1667, 0.1667, 0.1628], ["Si", 0.3333, 0.5, 0.1628], ["Si", 0.5, 0.8333, 0.1628], ["Si", 0.5, 0.3333, 0.1628], ["Si", 0.6667, 0.6667, 0.1628], ["Si", 0.8333, 0.0, 0.1628], ["Si", 0.6667, 0.1667, 0.1628], ["Si", 0.8333, 0.5, 0.1628], ["Si", 0.0, 0.8333, 0.1628], ["Si", 0.0, 0.3333, 0.1628], ["C", 1.0, 0.5, 0.1763], ["C", 0.1667, 0.8333, 0.1763], ["C", 0.0, 0.0, 0.1763], ["C", 0.1667, 0.3333, 0.1763], ["C", 0.3333, 0.6667, 0.1763], ["C", 0.3333, 0.1667, 0.1763], ["C", 0.5, 0.5, 0.1763], ["C", 0.6667, 0.8333, 0.1763], ["C", 0.5, 1.0, 0.1763], ["C", 0.6667, 0.3333, 0.1763], ["C", 0.8333, 0.6667, 0.1763], ["C", 0.8333, 0.1667, 0.1763], ["Si", 1.0, 0.5, 0.2171], ["Si", 0.1667, 0.8333, 0.2171], ["Si", 0.0, 0.0, 0.2171], ["Si", 0.1667, 0.3333, 0.2171], ["Si", 0.3333, 0.6667, 0.2171], ["Si", 0.3333, 0.1667, 0.2171], ["Si", 0.5, 0.5, 0.2171], ["Si", 0.6667, 0.8333, 0.2171], ["Si", 0.5, 1.0, 0.2171], ["Si", 0.6667, 0.3333, 0.2171], ["Si", 0.8333, 0.6667, 0.2171], ["Si", 0.8333, 0.1667, 0.2171], ["C", 0.1667, 0.6667, 0.2307], ["C", 0.3333, 0.0, 0.2307], ["C", 0.1667, 0.1667, 0.2307], ["C", 0.3333, 0.5, 0.2307], ["C", 0.5, 0.8333, 0.2307], ["C", 0.5, 0.3333, 0.2307], ["C", 0.6667, 0.6667, 0.2307], ["C", 0.8333, 0.0, 0.2307], ["C", 0.6667, 0.1667, 0.2307], ["C", 0.8333, 0.5, 0.2307], ["C", 0.0, 0.8333, 0.2307], ["C", 0.0, 0.3333, 0.2307], ["H", 0.1667, 0.6667, 0.2538], ["H", 0.3333, 0.0, 0.2538], ["H", 0.1667, 0.1667, 0.2538], ["H", 0.3333, 0.5, 0.2538], ["H", 0.5, 0.8333, 0.2538], ["H", 0.5, 0.3333, 0.2538], ["H", 0.6667, 0.6667, 0.2538], ["H", 0.8333, 0.0, 0.2538], ["H", 0.6667, 0.1667, 0.2538], ["H", 0.8333, 0.5, 0.2538], ["H", 0.0, 0.8333, 0.2538], ["H", 0.0, 0.3333, 0.2538], ["O", 0.6653, 0.0236, 0.9168], ["Sc", 0.7199, 0.2885, 0.8266], ["Sc", 0.1656, 0.1019, 0.7113], ["O", 0.17, 0.3656, 0.9661], ["Sc", 0.754, 0.8219, 0.7011], ["O", 0.707, 0.9695, 0.6775], ["Sc", 0.5088, 0.8406, 0.9395], ["O", 0.7886, 0.6783, 0.6788], ["O", 0.9909, 0.989, 0.6269], ["O", 0.8309, 0.9132, 0.8954], ["O", 0.841, 0.1729, 0.9639], ["O", 0.0534, 0.7139, 0.6843], ["O", 0.9528, 0.1749, 0.9126], ["Sc", 0.7514, 0.2584, 0.6554], ["Sc", 0.396, 0.5148, 0.7045], ["O", 0.8903, 0.6418, 0.9037], ["O", 0.668, 0.3383, 0.6256], ["O", 0.3799, 0.8197, 0.8118], ["Sc", 0.842, 0.989, 0.9378], ["O", 0.3997, 0.8065, 0.7381], ["O", 0.029, 0.1493, 0.7996], ["Sc", 0.6985, 0.26, 0.7602], ["O", 0.08, 0.6449, 0.8601], ["Sc", 0.2733, 0.0251, 0.9369], ["O", 0.824, 0.7059, 0.736], ["O", 0.1714, 0.3304, 0.6282], ["O", 0.4907, 0.4747, 0.6267], ["O", 0.0228, 0.1622, 0.8577], ["O", 0.6976, 0.913, 0.7351], ["Sc", 0.9744, 0.4843, 0.7761], ["O", 0.2104, 0.3031, 0.6907], ["O", 0.4942, 0.5798, 0.743], ["Sc", 0.9596, 0.8391, 0.8848], ["O", 0.664, 0.6398, 0.7955], ["O", 0.1857, 0.8537, 0.9627], ["O", 0.3769, 0.8548, 0.6805], ["O", 0.1694, 0.8519, 0.6284], ["Sc", 0.5349, 0.7735, 0.761], ["O", 0.1934, 0.9885, 0.7932], ["Sc", 0.6701, 0.5101, 0.6516], ["O", 0.849, 0.264, 0.7978], ["O", 0.1856, 0.9254, 0.7336], ["Sc", 0.2132, 0.7318, 0.7109], ["O", 0.0187, 0.1396, 0.734], ["O", 0.665, 0.9484, 0.7885], ["O", 0.9506, 0.8431, 0.8395], ["O", 0.3436, 0.6681, 0.9645], ["O", 0.6751, 0.4012, 0.7336], ["O", 0.947, 0.2771, 0.6738], ["Sc", 0.0116, 0.295, 0.8251], ["O", 0.7556, 0.416, 0.6789], ["Sc", 0.9836, 0.8108, 0.655], ["Sc", 0.8993, 0.4922, 0.8767], ["Sc", 0.0067, 0.3402, 0.9399], ["O", 0.4825, 0.1393, 0.9171], ["Sc", 0.1304, 0.2006, 0.894], ["O", 0.9673, 0.9621, 0.6841], ["O", 0.5104, 0.0124, 0.9638], ["O", 0.493, 0.4132, 0.6819], ["O", 0.4976, 0.9787, 0.626], ["O", 0.8258, 0.6681, 0.9652], ["O", 0.5382, 0.108, 0.7358], ["O", 0.9901, 0.4996, 0.9636], ["Sc", 0.8948, 0.067, 0.6549], ["O", 0.7611, 0.4436, 0.7877], ["O", 0.0322, 0.6207, 0.7404], ["O", 0.4812, 0.4972, 0.9639], ["Sc", 0.8083, 0.0896, 0.8778], ["Sc", 0.0373, 0.3157, 0.7124], ["O", 0.9943, 0.0054, 0.9637], ["Sc", 0.3234, 0.2913, 0.6537], ["Sc", 0.8661, 0.5787, 0.7069], ["Sc", 0.5216, 0.2586, 0.7045], ["O", 0.6726, 0.3316, 0.9636], ["O", 0.8784, 0.3069, 0.8561], ["Sc", 0.17, 0.6908, 0.8231], ["O", 0.9962, 0.483, 0.6272], ["O", 0.8225, 0.1574, 0.6251], ["Sc", 0.8753, 0.0598, 0.7661], ["O", 0.3549, 0.2146, 0.7369], ["O", 0.325, 0.1727, 0.9647], ["Ti", 0.6413, 0.1784, 0.9344], ["O", 0.459, 0.6661, 0.9172], ["O", 0.5309, 0.6984, 0.686], ["O", 0.3244, 0.6481, 0.6288], ["O", 0.1409, 0.0177, 0.9029], ["Sc", 0.814, 0.6326, 0.8173], ["O", 0.9179, 0.8967, 0.7801], ["O", 0.8383, 0.6615, 0.6255], ["Sc", 0.3514, 0.0619, 0.76], ["Sc", 0.3612, 0.0029, 0.6532], ["Ti", 0.0392, 0.9865, 0.8097], ["Sc", 0.0189, 0.7955, 0.7588], ["Sc", 0.6513, 0.5452, 0.759], ["O", 0.648, 0.0634, 0.8458], ["Sc", 0.1347, 0.4733, 0.6524], ["O", 0.5444, 0.14, 0.7959], ["O", 0.818, 0.3463, 0.9161], ["O", 0.7547, 0.4726, 0.8467], ["Ti", 0.5518, 0.9818, 0.8124], ["O", 0.5676, 0.1321, 0.6782], ["O", 0.0124, 0.6814, 0.7962], ["Sc", 0.5538, 0.9652, 0.7079], ["O", 0.3067, 0.1188, 0.6799], ["O", 0.6676, 0.8494, 0.9641], ["O", 0.1185, 0.4967, 0.8066], ["O", 0.6714, 0.8307, 0.626], ["Sc", 0.5123, 0.806, 0.6514], ["O", 0.1976, 0.5342, 0.6982], ["O", 0.8958, 0.3144, 0.7434], ["Sc", 0.8354, 0.5273, 0.9413], ["O", 0.3446, 0.1592, 0.6254], ["O", 0.2145, 0.3962, 0.9131], ["Ti", 0.3532, 0.5191, 0.9407]]}, "definitions": "The barrier for holes is the channel's valence edge less the insulator's, and that for electrons is the insulator's conduction edge less the channel's. By our own rule, the glass's valence edge passes over one filled level for every 20 anions, which in oxides usually puts it 0.2 to 0.7 eV under the highest, and with nitrogen can put it further. Its conduction edge passes over up to as many empty levels that are spread over fewer than ten atoms.", "run_times": ["r²SCAN and HSE06 on the channel's crystal (8 atoms): 8 s on 16 vCPUs (Intel Xeon).", "melt, quench and vibrations of the glass with PET-MAD, 6 runs (107 atoms): 843 to 2,579 s each on 4 vCPUs (AMD EPYC, Intel Xeon).", "r²SCAN relaxation of the glass in the DFT code, 6 runs (107 atoms): 112 to 382 s each on 16 vCPUs (AMD EPYC, Intel Xeon).", "levels of the glass in the DFT code, once with HSE06 and twice with dielectric-dependent PBE0, 6 runs (107 atoms): 259 to 452 s each on 16 vCPUs (AMD EPYC, Intel Xeon).", "melt and quench of the insulator on the channel with PET-MAD, 10 runs (282 atoms): 855 to 9,969 s each on 16 vCPUs (AMD EPYC, Intel Xeon).", "r²SCAN relaxation of the stack in the DFT code, 10 runs (378 atoms): 198 to 500 s each on 16 vCPUs (AMD EPYC, Intel Xeon)."]}